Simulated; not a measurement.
{"formula": "La2Ni4ZnAs3", "space_group": "P-4m2", "property": "plasma frequency and Fermi velocity", "method": {"name": "r²SCAN", "program": "The DFT code and BoltzTraP2 26.3.1", "known_error": "In our tests on 28 metals, its plasma frequencies missed the measured ones by 13% in the median and were mostly too high, most of all in the magnets Fe and FeSn, at 1.7 and 2.6 times the measured."}, "notes": ["BoltzTraP2 interpolated the bands from 312 irreducible k-points. The sums over the Fermi surface are at 300 K, without spin–orbit coupling. The plasma frequency is Drude's, unscreened. All electrons are taken to have one mean free path λ, which isn't calculated. Correlations that make electrons heavier are left out."], "values": {"plasma_frequency_eV": 3.54, "rms_fermi_velocity_1e5_m_per_s": 3.81, "resistivity_times_mean_free_path_1e-16_ohm_m2": 15.9, "lowest_plasma_frequency_eV": 2.79, "highest_plasma_frequency_eV": 3.86, "resistivity_times_mean_free_path_along_best_axis_1e-16_ohm_m2": 13.1, "resistivity_times_mean_free_path_along_worst_axis_1e-16_ohm_m2": 28.3}, "structure": {"cell": {"a": 4.176, "c": 9.645}, "sites": [["La", "2g", 0, 0.5, 0.244], ["Ni", "1a", 0, 0, 0], ["Ni", "1b", 0.5, 0.5, 0], ["Ni", "2g", 0, 0.5, 0.6228], ["Zn", "1c", 0.5, 0.5, 0.5], ["As", "1d", 0, 0, 0.5], ["As", "2g", 0, 0.5, 0.8711]], "relaxed_in": "r²SCAN", "starting_structure": "a calculated one from the Alexandria database"}, "ground_state": {"method": "r²SCAN", "program": "dft", "energy_above_hull_meV_per_atom": 46, "magnetic_order": "none"}, "notes_on_the_results": {"notes": ["The plasma frequency is 3.86 eV in the ab plane and 2.79 along c, with a root mean square of 3.54. On their own k-mesh, these sums have 0.56 states per eV and atom at the Fermi level.", "The resistivity times λ is 13.1 × 10⁻¹⁶ Ω m² in the ab plane and 28.3 along c, with a harmonic mean of 15.9."]}, "run_times": {"this_property": ["r²SCAN single point with band energies (10 atoms, 256 k-points, bands at 56 k-points): 28 s on 4 vCPUs (AMD EPYC).", "r²SCAN single point with band energies, 4 runs (10 atoms, 256 k-points): from 15 s (bands at 126 k-points) to 33 s (bands at 320 k-points) on 16 vCPUs (AMD EPYC), summing to 1.7 min.", "BoltzTraP2, band interpolation and Boltzmann transport, 3 runs (10 atoms, 6 bands): from 3 s (56 irreducible k-points) to 4 s (312 irreducible k-points) on 4 vCPUs (AMD EPYC), summing to 10 s.", "Together these used 29 vCPU-minutes."]}}